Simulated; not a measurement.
{"formula": "FeMo3S4", "space_group": "P-1", "property": "band gap", "method": {"name": "HSE06, without phonons or spin–orbit coupling", "program": "dft", "known_error": "In our tests on 44 magnetic insulators of 3d metals, HSE06 missed the measured gap, mostly an edge of absorption, by 0.7 eV on average, and was usually too wide."}, "notes": ["Whether the gap is direct is judged in the zone of the magnetic cell, which is twice as large as the crystal's primitive cell and folds its bands.", "HSE06 can open a false gap in a magnetic chalcogenide, pnictide or intermetallic compound of V, Cr, Fe, Co or Ni that is really a metal, or make a real gap far too wide: in one of our tests three times the measured one.", "The remaining notes are on the crystal's structure and ground state.", "r²SCAN's large moments can open a gap in a chalcogenide or pnictide of Fe, Co or Ni that is really a metal, as FeSe is, though a real gap may also be over twice as wide.", "r²SCAN can choose the wrong magnetic order, or give one to a crystal that really has none.", "r²SCAN puts the magnetic metals Cr, Fe and Co too low in energy beside many of their compounds, so this crystal's energy above the hull may be too high."], "values": {"band_gap_eV": 1.24, "gap_type": "indirect", "least_direct_gap_eV": 1.3}, "structure": {"cell": {"a": 6.486, "b": 6.517, "c": 6.527, "alpha": 98.12, "beta": 91.66, "gamma": 95.43}, "sites": [["Fe", "2i", -0.0119, 0.1486, 0.4102], ["Mo", "2i", 0.2256, 0.4107, 0.0476], ["Mo", "2i", 0.4163, 0.5376, 0.728], ["Mo", "2i", 0.4558, 0.7765, 0.0989], ["S", "2i", 0.1394, 0.7223, 0.8885], ["S", "2i", 0.2042, 0.187, 0.7122], ["S", "2i", 0.2658, 0.6397, 0.3819], ["S", "2i", 0.3608, 0.1401, 0.2262]], "relaxed_in": "r²SCAN", "starting_structure": "a measured one from the Crystallography Open Database"}, "ground_state": {"method": "r²SCAN", "program": "dft", "energy_above_hull_meV_per_atom": 23, "band_gap_eV": 0.46, "magnetic_order": "antiferromagnetic"}, "run_times": {"this_property": ["HSE06 single point with band energies (32 atoms, 16 k-points, bands at 10 k-points, spin-polarised): 13 min on 32 vCPUs (AMD EPYC)."]}}